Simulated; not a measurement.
{"formula": "ScTi5N4", "space_group": "C2/m", "property": "plasma frequency and Fermi velocity", "method": {"name": "r²SCAN", "program": "The DFT code and BoltzTraP2 26.3.1", "known_error": "In our tests on 28 metals, its plasma frequencies missed the measured ones by 13% in the median and were mostly too high, most of all in the magnets Fe and FeSn, at 1.7 and 2.6 times the measured."}, "notes": ["BoltzTraP2 interpolated the bands from 1225 irreducible k-points. The sums over the Fermi surface are at 300 K, without spin–orbit coupling. The plasma frequency is Drude's, unscreened. All electrons are taken to have one mean free path λ, which isn't calculated. Correlations that make electrons heavier are left out."], "structure": {"cell": {"a": 12.901, "b": 3.045, "c": 6.152, "beta": 105.17}, "sites": [["Sc", "2a", 0, 0, 0], ["Ti", "2c", 0, 0, 0.5], ["Ti", "4i", 0.3268, 0, 0.6802], ["Ti", "4i", 0.3366, 0, 0.1496], ["N", "4i", 0.172, 0, 0.0894], ["N", "4i", 0.4944, 0, 0.7346]], "relaxed_in": "r²SCAN", "starting_structure": "a calculated one from the Alexandria database"}, "values": {"plasma_frequency_eV": 3.03, "rms_fermi_velocity_1e5_m_per_s": 3.21, "resistivity_times_mean_free_path_1e-16_ohm_m2": 18.0, "lowest_plasma_frequency_eV": 2.21, "highest_plasma_frequency_eV": 3.92, "resistivity_times_mean_free_path_along_best_axis_1e-16_ohm_m2": 10.7, "resistivity_times_mean_free_path_along_worst_axis_1e-16_ohm_m2": 31.3}, "ground_state": {"method": "r²SCAN", "program": "dft", "energy_above_hull_meV_per_atom": 67, "magnetic_order": "none"}, "notes_on_the_results": {"notes": ["The plasma frequency is 3.92 eV along b, 2.71 at 3° from c and 2.21 at 3° from the normal to the bc plane, with a root mean square of 3.03. On their own k-mesh, these sums have 0.40 states per eV and atom at the Fermi level.", "The resistivity times λ is 10.7 × 10⁻¹⁶ Ω m² along b, 23.9 at 9° from c and 31.3 at 9° from the normal to the bc plane, with a harmonic mean of 18.0."]}, "run_times": {"this_property": ["r²SCAN single point with band energies, 5 runs (10 atoms, 450 k-points): from 9 s (bands at 481 k-points) to 22 s (bands at 1,225 k-points) on 16 vCPUs (AMD EPYC), summing to 62 s.", "BoltzTraP2, band interpolation and Boltzmann transport, 3 runs (10 atoms, 5 bands): from 3 s (176 irreducible k-points) to 6 s (1,225 irreducible k-points) on 4 vCPUs (Intel Xeon), summing to 12 s.", "Together these used 17 vCPU-minutes."]}}